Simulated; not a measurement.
{"material": "amorphous SiO₂/largely crystalline HfO₂ with an oxide layer of 50% B and 50% Bi", "family": "dipole layers between amorphous silica and largely crystalline hafnia", "design": {"dopant": "Bi", "codopant": "B", "share": 50}, "added_cations_1e14_per_cm2": {"B": 3.63, "Bi": 3.63}, "method": "Learned potentials made this structure. NEP89 quenched the two films, and PET-MAD relaxed them, and then, with every mass set to 25 u, melted the middle of the stack at 5000 K, held it at 3200 K for 4.5 ps, cooled it to 1400 K in 9 ps and then to 100 K, and relaxed it. r²SCAN at 500 eV (PAW, Γ point, dipole correction) then relaxed it for up to 12 steps, towards 0.12 eV/Å. Atoms tagged 0 stayed where the potentials put them, and those tagged 2 moved as one body. The undoped stacks' and crystalline oxides' values were calculated beforehand in the DFT code, with the same PAW files. A threshold shift is the vacuum step of a blank, which is the same stack with a layer of HfO₂, less this stack's.", "check_against_measurements": "This method missed its check: for six elements, differences between mean shifts were 0.32 V off, where 0.25 was allowed and predicting no change gives 0.44. That supports a large change's direction, and not its size. The other quantities are unchecked. No measured shift was compared for B. No measured shift was compared for Bi.", "limits": "There is no silicon channel, gate metal or fixed charge, and the layer was put at the interface by hand. The potentials have no explicit long-range electrostatics. PET-MAD's energies favour large dipoles more than r²SCAN's do, so it probably exaggerates differences between layers. The slab's free faces can set its gap. The melt's height is fixed by an assumed volume for each oxide, which the added thickness mostly repeats.", "note": "This is one small glass. Its step scatters from glass to glass by 0.6 to 1.2 V, depending on the layer, so only the mean of many is a prediction. A state's shares are as the DFT code divides it among the atoms, and another division would give other shares.", "zero_of_the_shifts": "The blank only adds HfO₂ to HfO₂, which should shift nothing, yet its vacuum step lies 0.26 ± 0.05 V from that of the stack with no layer, for an unknown cause. So the zero of these shifts is unsure by about that much, and those from the blank were mostly more negative than the measured ones.", "threshold_shift_of_all_cells_V": {"mean": -0.601, "standard_error": 0.066, "cells": 128, "mean_from_the_stack_with_no_layer": -0.336}, "r2SCAN": {"vacuum_step_hafnia_less_silica_eV": -1.427, "slab_gap_eV": 3.75, "highest_filled_state_shares": {"O": 0.94, "Si": 0.0, "Hf": 0.05, "Bi": 0.01, "B": 0.0}, "lowest_empty_state_shares": {"O": 0.44, "Si": 0.01, "Hf": 0.05, "Bi": 0.49, "B": 0.02}, "threshold_shift_V": 0.325, "largest_force_left_eV_per_angstrom": 0.108, "dopants": {"B": {"effective_coordination_number": 2.96, "oxygen_bond_angstrom": 1.376, "share_of_its_oxygens_on_Si": 0.09, "share_of_its_oxygens_on_Hf": 0.45}, "Bi": {"effective_coordination_number": 3.6, "oxygen_bond_angstrom": 2.196, "share_of_its_oxygens_on_Si": 0.27, "share_of_its_oxygens_on_Hf": 0.67}}, "Si_O_Si_bridges": 45, "oxygens_on_one_Si": 6, "O_O_bonds": 0}, "structure_from_the_learned_potentials": {"cell_angstrom": [10.5, 10.5, 29.0], "elements": "O Si O Si O O Si Si O Si O Si O O O O Si O O O O Si Si O O O Si O O O O O Si O O O O Si O O O O Si O O Si Si Si O O O Si O O Si O O O O O O Si Si O O O O O Si Si Si Si O O O O O Hf O Hf O Hf O O O O Hf O O O Hf O O O Hf Hf O O O O O Hf O O O Hf O O O O O Hf Hf Hf Hf Hf Hf O O Hf O O O O Hf Hf O Hf O O Hf O Hf O O O O Hf Hf Hf O O O O Bi Bi O O O B O O O O B O O O B O Bi Bi B O", "tags": "11000111100000111010100001100110101010001001010000001100100111111111110012121112111122121221121111122122122212211212212221221212222211112212121111111111111111111111", "positions_angstrom": [[3.167, 10.323, 12.124], [7.569, 3.975, 10.582], [5.775, 4.204, 5.448], [0.482, 7.724, 6.092], [7.397, 4.171, 7.458], [3.768, 4.682, 12.05], [5.514, 0.016, 10.547], [3.926, 8.858, 12.06], [6.431, 4.044, 11.75], [7.151, 4.893, 6.011], [1.87, 5.605, 8.327], [2.647, 4.184, 8.337], [4.549, 8.046, 6.349], [10.038, 4.964, 7.323], [7.217, 2.747, 9.576], [7.453, 5.315, 9.722], [6.425, 6.526, 9.691], [0.224, 9.252, 5.547], [7.437, 7.794, 9.772], [6.677, 8.81, 7.462], [2.281, 0.417, 14.352], [1.114, 0.074, 6.0], [10.056, 5.0, 5.692], [2.691, 8.866, 8.253], [0.391, 0.531, 7.368], [1.097, 4.582, 11.743], [2.516, 3.814, 11.493], [0.072, 7.45, 7.667], [1.223, 1.496, 5.219], [10.265, 5.88, 9.835], [0.639, 0.769, 12.201], [8.544, 4.627, 5.187], [2.87, 9.458, 9.704], [0.797, 4.043, 5.211], [2.589, 2.429, 12.375], [3.434, 2.932, 5.503], [6.808, 10.302, 9.597], [5.918, 7.465, 6.981], [4.088, 4.281, 7.602], [10.306, 6.548, 5.209], [5.455, 9.236, 11.609], [8.363, 1.619, 7.553], [0.286, 5.98, 8.348], [2.738, 3.632, 9.879], [2.669, 10.062, 6.053], [9.836, 8.125, 12.716], [9.507, 0.617, 8.175], [7.537, 9.067, 8.808], [5.611, 6.534, 8.273], [2.092, 7.518, 6.04], [8.942, 9.605, 8.28], [4.738, 3.371, 6.406], [9.051, 4.052, 11.256], [9.802, 0.925, 9.795], [7.131, 2.637, 7.943], [1.788, 3.089, 7.465], [0.687, 8.374, 13.559], [5.706, 2.26, 7.176], [6.842, 6.506, 6.044], [9.797, 6.583, 12.199], [4.145, 0.001, 9.658], [0.121, 10.485, 10.864], [5.297, 5.186, 12.101], [5.465, 6.377, 10.994], [5.689, 5.561, 13.632], [3.212, 8.237, 10.732], [5.736, 1.284, 11.521], [1.433, 10.074, 10.038], [2.164, 0.906, 12.785], [10.171, 5.261, 11.33], [1.808, 2.898, 5.827], [3.081, 8.616, 6.687], [7.159, 5.717, 18.152], [1.952, 9.078, 23.809], [1.928, 2.716, 19.758], [5.452, 9.076, 23.804], [2.248, 7.834, 19.082], [0.367, 6.803, 19.662], [10.403, 8.664, 18.895], [3.703, 2.678, 23.371], [0.243, 4.814, 15.227], [3.557, 1.518, 19.621], [10.466, 3.087, 17.717], [4.115, 5.966, 17.82], [3.705, 4.148, 21.98], [7.204, 4.147, 21.989], [7.334, 1.514, 19.603], [1.961, 6.635, 23.753], [1.878, 0.169, 20.14], [0.202, 4.151, 21.992], [7.202, 2.674, 23.375], [3.743, 8.043, 13.402], [7.588, 0.654, 17.86], [8.952, 6.634, 23.76], [3.76, 6.683, 19.693], [0.186, 1.845, 19.794], [8.525, 4.37, 16.229], [6.674, 2.467, 14.19], [1.938, 5.61, 20.189], [1.956, 3.826, 23.8], [7.206, 1.422, 21.789], [6.932, 4.272, 14.664], [3.71, 6.676, 21.794], [0.195, 1.425, 21.794], [8.979, 5.8, 20.066], [5.455, 5.265, 22.277], [0.2, 9.396, 21.995], [7.205, 6.674, 21.798], [2.541, 6.691, 15.528], [3.701, 9.396, 21.988], [8.95, 3.825, 23.808], [8.778, 4.42, 18.393], [5.46, 4.366, 18.144], [3.704, 7.927, 23.381], [1.68, 9.563, 18.348], [0.202, 7.93, 23.388], [8.952, 5.266, 22.284], [7.054, 3.21, 18.512], [5.454, 1.382, 23.741], [7.202, 7.926, 23.385], [3.701, 1.421, 21.789], [9.014, 0.336, 20.08], [7.204, 9.394, 21.99], [5.454, 6.632, 23.754], [2.211, 8.59, 14.752], [0.201, 2.678, 23.379], [5.25, 7.931, 19.799], [5.453, 0.01, 22.272], [0.204, 6.677, 21.803], [8.95, 9.077, 23.813], [1.951, 0.013, 22.277], [5.45, 3.824, 23.801], [6.97, 6.956, 19.711], [1.506, 9.231, 16.441], [5.378, 5.286, 20.105], [3.282, 0.311, 17.959], [1.95, 1.386, 23.745], [8.951, 0.014, 22.278], [8.855, 9.69, 17.905], [1.955, 5.267, 22.278], [5.474, 0.783, 20.088], [8.948, 1.383, 23.752], [5.542, 4.502, 16.126], [8.739, 9.067, 15.98], [7.011, 0.79, 13.092], [4.643, 6.661, 15.763], [4.25, 2.815, 18.251], [6.592, 8.593, 15.06], [9.058, 2.997, 19.893], [5.484, 9.431, 15.04], [1.672, 2.201, 16.385], [10.495, 5.735, 18.001], [5.466, 0.086, 14.336], [4.329, 9.127, 15.742], [8.006, 8.692, 14.922], [0.288, 0.788, 17.887], [8.738, 4.788, 13.984], [9.77, 9.202, 11.454], [9.403, 4.673, 15.166], [7.759, 8.424, 18.79], [3.582, 1.19, 16.049], [1.533, 4.822, 16.809], [0.636, 1.996, 17.221], [8.515, 8.404, 13.668]]}, "structure_after_r2SCAN": {"cell_angstrom": [10.5, 10.5, 29.0], "elements": "O Si O Si O O Si Si O Si O Si O O O O Si O O O O Si Si O O O Si O O O O O Si O O O O Si O O O O Si O O Si Si Si O O O Si O O Si O O O O O O Si Si O O O O O Si Si Si Si O O O O O Hf O Hf O Hf O O O O Hf O O O Hf O O O Hf Hf O O O O O Hf O O O Hf O O O O O Hf Hf Hf Hf Hf Hf O O Hf O O O O Hf Hf O Hf O O Hf O Hf O O O O Hf Hf Hf O O O O Bi Bi O O O B O O O O B O O O B O Bi Bi B O", "tags": "11000111100000111010100001100110101010001001010000001100100111111111110012121112111122121221121111122122122212211212212221221212222211112212121111111111111111111111", "positions_angstrom": [[3.129, 10.417, 12.114], [7.529, 3.997, 10.58], [5.775, 4.204, 5.448], [0.482, 7.724, 6.092], [7.397, 4.171, 7.458], [3.704, 4.77, 12.031], [5.504, 0.044, 10.538], [3.885, 8.952, 12.081], [6.352, 4.084, 11.711], [7.151, 4.893, 6.011], [1.87, 5.605, 8.327], [2.647, 4.184, 8.337], [4.549, 8.046, 6.349], [10.038, 4.964, 7.323], [7.213, 2.758, 9.575], [7.435, 5.328, 9.711], [6.419, 6.543, 9.684], [0.224, 9.252, 5.547], [7.437, 7.801, 9.774], [6.677, 8.81, 7.462], [2.188, 0.528, 14.318], [1.114, 0.074, 6.0], [10.056, 5.0, 5.692], [2.691, 8.866, 8.253], [0.391, 0.531, 7.368], [1.045, 4.642, 11.744], [2.464, 3.887, 11.481], [0.072, 7.45, 7.667], [1.223, 1.496, 5.219], [10.229, 5.881, 9.819], [0.599, 0.838, 12.153], [8.544, 4.627, 5.187], [2.851, 9.479, 9.698], [0.797, 4.043, 5.211], [2.539, 2.516, 12.374], [3.434, 2.932, 5.503], [6.796, 10.3, 9.595], [5.918, 7.465, 6.981], [4.088, 4.281, 7.602], [10.306, 6.548, 5.209], [5.421, 9.302, 11.639], [8.363, 1.619, 7.553], [0.286, 5.98, 8.348], [2.707, 3.648, 9.882], [2.669, 10.062, 6.053], [9.744, 8.195, 12.692], [9.507, 0.617, 8.175], [7.537, 9.067, 8.808], [5.611, 6.534, 8.273], [2.092, 7.518, 6.04], [8.942, 9.605, 8.28], [4.738, 3.371, 6.406], [9.001, 4.092, 11.277], [9.788, 0.962, 9.775], [7.131, 2.637, 7.943], [1.788, 3.089, 7.465], [0.586, 8.483, 13.533], [5.706, 2.26, 7.176], [6.842, 6.506, 6.044], [9.746, 6.662, 12.157], [4.133, 0.014, 9.649], [0.092, 10.515, 10.84], [5.24, 5.247, 12.063], [5.428, 6.424, 10.957], [5.617, 5.668, 13.579], [3.183, 8.293, 10.767], [5.72, 1.344, 11.474], [1.401, 10.076, 10.024], [2.11, 0.996, 12.748], [10.116, 5.312, 11.329], [1.808, 2.898, 5.827], [3.081, 8.616, 6.687], [7.01, 6.004, 18.084], [1.795, 9.442, 23.741], [1.77, 3.016, 19.646], [5.295, 9.44, 23.737], [2.095, 8.137, 19.045], [0.219, 7.098, 19.596], [10.248, 8.946, 18.825], [3.546, 3.043, 23.303], [0.126, 5.096, 15.176], [3.401, 1.809, 19.552], [10.334, 3.328, 17.608], [3.964, 6.223, 17.757], [3.548, 4.512, 21.912], [7.047, 4.511, 21.922], [7.178, 1.802, 19.524], [1.804, 6.999, 23.686], [1.715, 0.489, 20.071], [0.045, 4.515, 21.925], [7.044, 3.038, 23.308], [3.673, 8.174, 13.442], [7.412, 0.922, 17.79], [8.794, 6.998, 23.693], [3.614, 6.984, 19.62], [0.034, 2.142, 19.706], [8.414, 4.636, 16.189], [6.638, 2.613, 14.176], [1.789, 5.92, 20.127], [1.799, 4.191, 23.733], [7.049, 1.786, 21.722], [6.837, 4.426, 14.658], [3.553, 7.041, 21.727], [0.037, 1.789, 21.727], [8.828, 6.121, 20.002], [5.298, 5.63, 22.21], [0.043, 9.761, 21.928], [7.048, 7.039, 21.731], [2.422, 6.871, 15.519], [3.544, 9.76, 21.921], [8.793, 4.19, 23.741], [8.634, 4.726, 18.335], [5.316, 4.636, 18.112], [3.546, 8.292, 23.314], [1.52, 9.846, 18.3], [0.045, 8.294, 23.321], [8.795, 5.631, 22.217], [6.915, 3.491, 18.452], [5.296, 1.747, 23.673], [7.045, 8.291, 23.317], [3.544, 1.786, 21.722], [8.865, 0.651, 20.007], [7.047, 9.758, 21.923], [5.296, 6.996, 23.687], [2.088, 8.743, 14.733], [0.044, 3.043, 23.311], [5.101, 8.232, 19.688], [5.296, 0.374, 22.204], [0.047, 7.041, 21.736], [8.793, 9.442, 23.745], [1.794, 0.378, 22.21], [5.292, 4.189, 23.734], [6.821, 7.265, 19.629], [1.419, 9.444, 16.402], [5.228, 5.594, 20.044], [3.156, 0.56, 17.911], [1.793, 1.751, 23.678], [8.793, 0.378, 22.211], [8.715, 9.989, 17.821], [1.798, 5.631, 22.211], [5.32, 1.088, 20.036], [8.791, 1.748, 23.684], [5.435, 4.722, 16.092], [8.629, 9.346, 15.891], [6.967, 0.923, 13.09], [4.541, 6.854, 15.692], [4.103, 3.096, 18.2], [6.495, 8.771, 15.015], [8.928, 3.314, 19.818], [5.394, 9.623, 15.021], [1.531, 2.385, 16.287], [10.371, 5.989, 17.949], [5.385, 0.274, 14.303], [4.243, 9.346, 15.732], [7.907, 8.861, 14.869], [0.117, 1.026, 17.798], [8.613, 4.986, 13.937], [9.694, 9.274, 11.434], [9.289, 4.923, 15.115], [7.622, 8.704, 18.677], [3.454, 1.364, 15.976], [1.395, 5.011, 16.78], [0.487, 2.22, 17.122], [8.422, 8.465, 13.645]]}, "run_times": ["melt and quench of 2 cells with the learned potential PET-MAD, 64 runs (164 atoms): 2,165 to 8,249 s each on 4 vCPUs (AMD EPYC, Intel Xeon).", "r²SCAN relaxation, 128 runs (164 atoms): 113 to 926 s each on 16 vCPUs (AMD EPYC, Intel Xeon).", "HSE06 single point, 4 runs (164 atoms): 850 to 1,168 s each on 16 vCPUs (Intel Xeon)."]}